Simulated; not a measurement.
{"formula": "RbAuI3", "space_group": "C2/m", "property": "relaxed structure and ground state", "method": {"name": "PBE+D3", "program": "dft", "in_general": "The crystal is relaxed with density functional theory in a plane-wave PAW code, using PBE+D3, with spin. That is PBE, a GGA functional, with the D3(BJ) correction for dispersion forces. DFT starts from a learned potential's guess (PET-MAD or PET-OMat) where that lies near the starting structure, and from the starting structure too where the guess goes far. A few collinear magnetic orders are tried wherever a moment survives, and the relaxation keeps the starting symmetry unless such an order lowers it. All this is at 0 K, for perfectly ordered crystals, without zero-point energy, spin–orbit coupling or a Hubbard U.", "caveats": ["Spin–orbit coupling, which is left out, may narrow or close this gap. In our tests on 207 iodides, pooled over methods from PBE and r²SCAN to hybrids and G₀W₀, it took 0.2 eV off the gap in the median, and up to 0.5."]}, "structure": {"cell": {"a": 13.405, "b": 7.925, "c": 8.522, "beta": 119.09}, "sites": [["Rb", "4i", 0.2282, 0, 0.7229], ["Au", "2a", 0, 0, 0], ["Au", "2d", 0, 0.5, 0.5], ["I", "4i", 0.2237, 0, 0.1506], ["I", "8j", 0.0352, 0.261, 0.3064]], "relaxed_in": "PBE+D3", "starting_structure": "a measured one from the Crystallography Open Database", "before_relaxation": {"space_group": "C2/m", "cell": {"a": 13.594, "b": 7.932, "c": 8.725, "beta": 119.74}, "sites": [["Rb", "4i", 0.2328, 0, 0.7357], ["Au", "2a", 0, 0, 0], ["Au", "2d", 0, 0.5, 0.5], ["I", "4i", 0.2172, 0, 0.1493], ["I", "8j", 0.0357, 0.2656, 0.3177]]}}, "values": {"volume_Å3_per_atom": 39.56, "density_g_per_cm3": 5.57, "formation_energy_eV_per_atom": -0.646, "band_gap_eV": 0.41, "least_direct_gap_eV": 0.46, "magnetic_order": "none"}, "measured": ["Measured at 295 K: a = 13.594 Å, b = 7.932 Å, c = 8.725 Å and β = 119.74° (Matsushita et al., Acta Crystallographica E, 2005; COD 2206809). The relaxed volume is 3.1% smaller. In the measured cell, the relaxed fractional coordinates put every atom within 0.11 Å of its measured place. One Au atom's 2 nearest I in the measured crystal lie at a mean of 2.57 Å, and in the relaxed one the same atoms lie at a mean of 2.63 Å. Either the calculation or the measurement may be at fault, since published coordinates are often much less sure than the cell."], "notes_on_the_results": {"notes": ["Relaxed RbAuI₃: space group C2/m, 10 atoms in the primitive cell, 39.56 Å³ per atom, 5.57 g/cm³", "Neighbours: Rb has 9 I at 3.67 to 4.07 Å [1 more I at 4.85 Å]. Au1 has 6 I (2 at 2.63 and 4 at 3.18 Å, the nearest two 180° apart). Au2 has 6 I (4 at 2.70 and 2 at 3.44 Å) [AuI₄ square]. I1 has 2 Au at 2.63 and 3.44 Å and 3 Rb (1 at 3.67 and 2 at 4.07 Å). I2 has 2 Au at 2.70 and 3.18 Å (163° apart) and 3 Rb (1 at 3.81, 1 at 3.83 and 1 at 3.99 Å).", "Formation energy: −0.646 eV per atom, from bcc Rb (space group Im-3m), fcc Au (space group Fm-3m) and solid I₂ (space group Cmce).", "Magnetism: no moments survive from a start with parallel spins.", "Band gap (PBE+D3): 0.41 eV, indirect, from a point near k = (0.67, 0, −0.44) to a point near k = (0, 0.51, 0). The least direct gap is 0.46 eV, at a point near k = (0.02, 0.48, 0). Spin–orbit coupling, which is left out, may narrow or close this gap. In our tests on 207 iodides, pooled over methods from PBE and r²SCAN to hybrids and G₀W₀, it took 0.2 eV off the gap in the median, and up to 0.5. Here k is in the reciprocal axes of the conventional cell."]}, "run_times": {"this_calculation": ["PBE+D3 single point, 2 runs (10 atoms): 16 s (24 k-points, spin-polarised) and 35 s (128 k-points) on 4 vCPUs (Intel Xeon).", "PBE+D3 relaxation (10 atoms, 48 k-points, 7 steps): 43 s on 4 vCPUs (Intel Xeon).", "PBE+D3 relaxation (10 atoms, 100 k-points, 5 steps): 20 s on 16 vCPUs (Intel Xeon).", "PBE+D3 single point with band energies (10 atoms, 60 k-points, bands at 117 k-points): 9 s on 16 vCPUs (AMD EPYC).", "PBE+D3 single point with band energies, 3 runs (10 atoms, 60 k-points): from 16 s (bands at 15 k-points) to 26 s (bands at 67 k-points) on 4 vCPUs (Intel Xeon), summing to 64 s.", "s-dftd3, D3 dispersion energies at several volumes (10 atoms): 1 s on 4 vCPUs (Intel Xeon).", "Together these used 18 vCPU-minutes."]}}